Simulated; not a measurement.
{"formula": "K2BiF5", "space_group": "Pnma", "property": "electronic permittivity and Born charges", "method": {"name": "HSE06 perturbation theory, with the ions held, on the structure from r²SCAN", "program": "dft", "known_error": "In our tests of HSE06 on 19 crystals without moments, the electronic permittivity was typically 2% from the measured one, and at worst 35% too low."}, "notes": ["The indices and the reflectance, at normal incidence, hold well below the gap and above the vibrations, and the polarisability is by Clausius and Mossotti's relation. A single permittivity is a mean over directions, and the single index and the reflectance follow from the mean electronic permittivity. The principal indices are listed lowest first, and the birefringence is their spread.", "Tensors have x along a and y in the plane of a and b, and a Born tensor is that of the atom at its site's listed position, with a row for each direction of the field. An element's sites are numbered in the structure's order.", "The structure's stability wasn't tested in HSE06.", "The values leave out spin–orbit coupling.", "The remaining notes are on the crystal's structure and ground state.", "Without spin–orbit coupling, the gap in r²SCAN of a compound of Pb, Bi or Po can be far wider than the real one, as it is in PbTe and Bi₂Te₃.", "With spin–orbit coupling a gap in r²SCAN is usually too narrow, so it needn't be nearer the real one than the gap without."], "caution": "The crystal's structure or ground state is in some doubt; see the notes after the results.", "structure": {"cell": {"a": 11.195, "b": 7.514, "c": 6.617}, "sites": [["K", "8d", 0.1689, 0.0022, 0.0078], ["Bi", "4c", 0.044, 0.25, 0.5682], ["F", "4c", 0.1713, 0.25, 0.3143], ["F", "4c", 0.2189, 0.25, 0.7256], ["F", "4c", 0.4933, 0.25, 0.5967], ["F", "8d", 0.0951, 0.5414, 0.6176]], "relaxed_in": "r²SCAN", "starting_structure": "a calculated one from the Materials Project"}, "values": {"electronic_permittivity": 2.27, "refractive_index": 1.51, "principal_refractive_indices": [1.485, 1.498, 1.539], "birefringence": 0.054, "reflectance_below_the_gap": 0.041, "electronic_polarisability_Å3_per_formula_unit": 9.89, "electronic_permittivity_tensor": [[2.2, 0, 0], [0, 2.37, 0], [0, 0, 2.24]], "born_charges_e": [{"site": "K", "mean": 1.2, "tensor": [[1.2, -0.1, 0.08], [-0.06, 1.17, -0.08], [0.04, -0.11, 1.22]]}, {"site": "Bi", "mean": 3.9, "tensor": [[3.38, 0, 0.08], [0, 4.6, 0], [0.09, 0, 3.72]]}, {"site": "F1", "mean": -1.18, "tensor": [[-1.2, 0, 0.55], [0, -0.8, 0], [0.65, 0, -1.54]]}, {"site": "F2", "mean": -1.2, "tensor": [[-1.64, 0, -0.4], [0, -0.9, 0], [-0.44, 0, -1.07]]}, {"site": "F3", "mean": -1.2, "tensor": [[-0.92, 0, -0.35], [0, -0.84, 0], [-0.25, 0, -1.83]]}, {"site": "F4", "mean": -1.36, "tensor": [[-1.02, 0.17, -0.29], [0.07, -2.2, 0.17], [-0.29, 0.17, -0.86]]}]}, "ground_state": {"method": "r²SCAN", "program": "dft", "energy_above_hull_meV_per_atom": 0, "magnetic_order": "none"}, "notes_on_the_results": {"notes": ["The remaining notes are on the crystal's structure and ground state.", "Learned potentials relaxed some other structures of this formula and put them higher, and DFT didn't calculate them, so one may still be lower.", "The ground state's band edges weren't searched for again with spin–orbit coupling, so its gap with that may be too wide."]}, "run_times": {"this_property": ["HSE06 single point (32 atoms, 8 k-points): 34 s on 16 vCPUs (Intel Xeon).", "HSE06 DFPT permittivity and Born charges with their ground state (32 atoms, 8 k-points, further k-points of its own for the field's response): 1.8 min on 32 vCPUs (Intel Xeon).", "Together these used 66 vCPU-minutes."]}}